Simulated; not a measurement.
{"formula": "MgV4Sb2(PO4)6", "space_group": "C2", "property": "electric field gradients and quadrupole couplings", "method": {"name": "r²SCAN+U (U = 1 eV on V)", "program": "dft", "known_error": "In our tests on 74 crystals, none a known magnet or with a U, 83 quadrupole couplings lay typically 10% from the measured ones, but small ones can be far off, and in four salts with nearly degenerate d orbitals Fe's Mössbauer splittings were mostly 1.6 to 3 times too large."}, "notes": ["The gradients are for atoms at rest. Vzz is the tensor's principal value of largest size. A coupling is the size of eQVzz/h, for the isotope's tabulated quadrupole moment Q (Stone, IAEA, INDC(NDS)-0833, 2021). A site's number counts its element's sites in the structure's order.", "Spin–orbit coupling is left out, which can move the gradients at and beside Sb. In our tests it moved some heavy elements' by next to nothing, and Bi's in Bi₂Se₃ by over half.", "The gradients are those of the magnetic state, whose order, uneven filling of the orbitals or slight distortion can give a site a gradient or an asymmetry that the structure's symmetry forbids. Where it makes a site's atoms differ, the largest is given. An NQR line leaves out the hyperfine field of that order, which would split it.", "The remaining notes are on the crystal's structure and ground state.", "In our tests on oxides, the gap in r²SCAN with a U missed measured ones by 0.5 eV on average, and was about as often too wide as too narrow.", "r²SCAN+U can choose the wrong magnetic order, or give one to a crystal that really has none."], "caution": "Some of these results are doubtful; see the notes after them.", "values": {"sites": {"Mg": {"Vzz_1e21_V_per_m2": -1.56, "asymmetry": 0.62, "isotope": "25Mg", "quadrupole_coupling_size_MHz": 7.5, "highest_NQR_line_MHz": 2.11}, "V1": {"Vzz_1e21_V_per_m2": 6.15, "asymmetry": 0.76, "isotope": "51V", "quadrupole_coupling_size_MHz": 7.73, "highest_NQR_line_MHz": 1.55}, "V2": {"Vzz_1e21_V_per_m2": 1.59, "asymmetry": 0.86, "isotope": "51V", "quadrupole_coupling_size_MHz": 2.0, "highest_NQR_line_MHz": 0.394}, "Sb": {"Vzz_1e21_V_per_m2": -13.4, "asymmetry": 0.1, "Vzz_axis": "at 40° to its shortest bond (to O)", "isotope": "121Sb", "quadrupole_coupling_size_MHz": 177, "highest_NQR_line_MHz": 52.9}, "P1": {"Vzz_1e21_V_per_m2": 1.73, "asymmetry": 0.12}, "P2": {"Vzz_1e21_V_per_m2": -5.57, "asymmetry": 0.72}, "P3": {"Vzz_1e21_V_per_m2": -1.38, "asymmetry": 0.93}, "P4": {"Vzz_1e21_V_per_m2": -4.55, "asymmetry": 0.52}, "O1": {"Vzz_1e21_V_per_m2": 9.54, "asymmetry": 0.31, "isotope": "17O", "quadrupole_coupling_size_MHz": 5.91, "highest_NQR_line_MHz": 1.74}, "O2": {"Vzz_1e21_V_per_m2": 9.18, "asymmetry": 0.47, "isotope": "17O", "quadrupole_coupling_size_MHz": 5.68, "highest_NQR_line_MHz": 1.64}, "O3": {"Vzz_1e21_V_per_m2": 9.52, "asymmetry": 0.1, "isotope": "17O", "quadrupole_coupling_size_MHz": 5.9, "highest_NQR_line_MHz": 1.77}, "O4": {"Vzz_1e21_V_per_m2": 8.93, "asymmetry": 0.1, "isotope": "17O", "quadrupole_coupling_size_MHz": 5.53, "highest_NQR_line_MHz": 1.65}, "O5": {"Vzz_1e21_V_per_m2": 9.98, "asymmetry": 0.81, "isotope": "17O", "quadrupole_coupling_size_MHz": 6.18, "highest_NQR_line_MHz": 1.69}, "O6": {"Vzz_1e21_V_per_m2": 8.26, "asymmetry": 0.34, "isotope": "17O", "quadrupole_coupling_size_MHz": 5.11, "highest_NQR_line_MHz": 1.5}, "O7": {"Vzz_1e21_V_per_m2": 9.56, "asymmetry": 0.11, "isotope": "17O", "quadrupole_coupling_size_MHz": 5.92, "highest_NQR_line_MHz": 1.77}, "O8": {"Vzz_1e21_V_per_m2": 7.84, "asymmetry": 0.14, "isotope": "17O", "quadrupole_coupling_size_MHz": 4.85, "highest_NQR_line_MHz": 1.45}, "O9": {"Vzz_1e21_V_per_m2": 9.04, "asymmetry": 0.13, "isotope": "17O", "quadrupole_coupling_size_MHz": 5.6, "highest_NQR_line_MHz": 1.67}, "O10": {"Vzz_1e21_V_per_m2": 10.4, "asymmetry": 0.8, "isotope": "17O", "quadrupole_coupling_size_MHz": 6.42, "highest_NQR_line_MHz": 1.76}, "O11": {"Vzz_1e21_V_per_m2": 8.38, "asymmetry": 0.48, "isotope": "17O", "quadrupole_coupling_size_MHz": 5.19, "highest_NQR_line_MHz": 1.49}, "O12": {"Vzz_1e21_V_per_m2": 10.2, "asymmetry": 0.75, "isotope": "17O", "quadrupole_coupling_size_MHz": 6.3, "highest_NQR_line_MHz": 1.74}}}, "structure": {"cell": {"a": 15.161, "b": 8.733, "c": 8.775, "beta": 123.71}, "sites": [["Mg", "2a", 0, -0.0013, 0], ["V", "4c", 0.0987, 0.3992, 0.2993], ["V", "4c", 0.1051, 0.8894, 0.8133], ["Sb", "4c", 0.2282, 0.383, 0.7133], ["P", "2a", 0, 0.684, 0], ["P", "2b", 0, 0.5979, 0.5], ["P", "4c", 0.144, 0.2529, 0.0011], ["P", "4c", 0.1433, 0.0372, 0.4741], ["O", "4c", 0.0442, 0.3094, 0.8262], ["O", "4c", 0.0517, 0.9957, 0.2803], ["O", "4c", 0.0582, 0.5918, 0.1754], ["O", "4c", 0.0607, 0.6828, 0.6765], ["O", "4c", 0.082, 0.4821, 0.5014], ["O", "4c", 0.0826, 0.797, 0.0109], ["O", "4c", 0.1352, 0.986, 0.6272], ["O", "4c", 0.1376, 0.0748, 0.0143], ["O", "4c", 0.1544, 0.3128, 0.1738], ["O", "4c", 0.1581, 0.2185, 0.4902], ["O", "4c", 0.2403, 0.2999, 0.9989], ["O", "4c", 0.2457, 0.9742, 0.489]], "relaxed_in": "r²SCAN+U (U = 1 eV on V)", "starting_structure": "a calculated one from the Materials Project"}, "ground_state": {"method": "r²SCAN+U", "program": "dft", "energy_above_hull_meV_per_atom": 119, "magnetic_order": "antiferromagnetic"}, "notes_on_the_results": {"notes": ["Among the atoms of Sb, Vzz lies along 2 different directions.", "By Löwdin's projections, Sb's p orbital along the axis of Vzz holds 0.57 electrons, and the two across it 0.47 each on average. These counts move charge from anions to cations, so they compare only between sites with like neighbours, and to about 0.03 electron. In our tests an imbalance of under 0.2 electron followed the gradient poorly.", "Where the asymmetry is near 1, Vzz's sign and axis say little.", "The remaining notes are on the crystal's structure and ground state.", "The electrons with a U may settle in several states, and this is the lowest that a search found in this cell.", "The ground state's band edges weren't searched for again with spin–orbit coupling, so its gap with that may be too wide."]}, "run_times": {"this_property": ["r²SCAN+U single point with electric field gradients (74 atoms, 48 k-points, spin-polarised): 11 min on 16 vCPUs (Intel Xeon).", "r²SCAN+U single point (74 atoms, 48 k-points, spin-polarised): 13 min on 16 vCPUs (AMD EPYC).", "Together these used 6.4 vCPU-hours."]}}